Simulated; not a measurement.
{"formula": "MoO3", "space_group": "Pna2_1", "property": "surface energy and band edges", "of": {"face": "(1 1 0)", "termination": "half a plane of O, with half a plane of O at 0.13 Å and Mo2O3 at 1.70 Å beneath it as cut"}, "method": {"name": "r²SCAN on a slab, with HSE06 for the band edges that are marked so", "program": "dft", "known_error": "In our tests on ten faces, ionisation energies were on average 0.4 eV off in HSE06 and 0.8 in r²SCAN, and up to 1.1 and 1.7 too low (MgO), and seven faces' affinities 0.3 and 0.4 eV off on average, and up to 0.9 and 1.2; the surface energy is untested."}, "notes": ["The band edges are the crystal's own, and leave out the face's states in the gap.", "The cut isn't flat, but goes round some atoms.", "The cut breaks 7.2 Mo–O (1.73 to 2.26 Å) bonds per nm², for the two new faces together.", "The slab is bare and stoichiometric. A learned potential (PET-OMat) chose its cut and starting positions, from which r²SCAN relaxed it, with its middle held. A reconstruction may have been missed.", "The remaining notes are on the crystal's structure and ground state.", "The gap in r²SCAN is typically 20 to 30% too narrow, by our tests."], "caution": "Some of these results are doubtful; see the notes after them.", "structure": {"cell": {"a": 5.587, "b": 5.423, "c": 7.164}, "sites": [["Mo", "4a", 0.0834, 0.006, 0], ["O", "4a", 0.0083, 0.9309, 0.2479], ["O", "4a", 0.1987, 0.2867, 0.4594], ["O", "4a", 0.2512, 0.7711, 0.5362]], "relaxed_in": "r²SCAN", "starting_structure": "a calculated one from the Alexandria database", "slab": {"atoms": 80, "thickness_A": 19.5, "surface_cell": {"a": 7.16, "b": 7.79, "gamma": 90.0}}}, "values": {"surface_energy_J_per_m2": 0.31, "ionisation_energy_eV": 8.08, "electron_affinity_eV": 5.88, "ionisation_energy_hse06_eV": 8.78, "electron_affinity_hse06_eV": 5.7, "gap_at_face_eV": 2.02, "empty_surface_states_below_conduction_bottom_eV": 0.17, "tensile_surface_stress_averaged_over_directions_N_per_m": 0.9, "outer_atoms_move_out_from_slab_middle_A": {"O": 0.18}}, "measured": ["Measured on MoO3 (Pnma): electron affinity 6.4 eV.", "Measured on MoO3 (Pnma): ionisation energy 9.5 eV."], "ground_state": {"method": "r²SCAN", "program": "dft", "energy_above_hull_meV_per_atom": 0, "magnetic_order": "none"}, "notes_on_the_results": {"notes": ["Relaxing moves O atoms by up to 2.9 Å, so the values are of a face that has rearranged, and may no longer end as it was cut.", "The surface stress isn't converged with thickness: a thinner slab gives 0.5 N/m.", "Another cut of this face gives 0.29 J/m²."]}, "run_times": {"this_property": ["The learned potential PET-OMat, first guess at the structure, which DFT may not use (16 atoms): 9 s on 4 vCPUs (Intel Xeon).", "The learned potential PET-OMat, screening and relaxations of candidate slabs, 3 runs (at most 128 atoms): from 1.8 min (1 face) to 8.6 min (12 faces) on 16 vCPUs (Intel Xeon), summing to 12 min.", "r²SCAN relaxation in a fixed cell, 7 runs (9 k-points, cell with vacuum): from 20 s (32 atoms, 6 steps) to 80 s (80 atoms, 8 steps) on 16 vCPUs (AMD EPYC), summing to 5.0 min.", "r²SCAN single point, 5 runs (cell with vacuum): from 20 s (48 atoms, 9 k-points) to 33 s (80 atoms, 9 k-points) on 16 vCPUs, summing to 2.2 min.", "r²SCAN single point, 8 runs: from 14 s (16 atoms, 60 k-points) to 49 s (32 atoms, 12 k-points, cell with vacuum) on 4 vCPUs (AMD EPYC), summing to 4.2 min.", "r²SCAN single point with band energies, 3 runs (cell with vacuum): from 61 s (48 atoms, 12 k-points, bands at 29 k-points) to 84 s (80 atoms, 9 k-points, bands at 16 k-points) on 16 vCPUs, summing to 3.7 min.", "r²SCAN single point with band energies, 2 runs (16 atoms, bands at 1 k-point): 10 s (32 k-points) and 13 s (54 k-points) on 4 vCPUs (AMD EPYC).", "HSE06 single point with band energies (16 atoms, 54 k-points, bands at 3 k-points): 40 s on 16 vCPUs (AMD EPYC).", "HSE06 single point, 3 runs (cell with vacuum): from 3.5 min (32 atoms, 6 k-points) to 10 min (48 atoms, 4 k-points) on 16 vCPUs, summing to 22 min.", "Together these used 12 vCPU-hours.", "These runs were for 4 cuts of its faces together."]}}